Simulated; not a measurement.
{"formula": "Cs2NaDyCl6", "space_group": "Fm-3m", "property": "effective masses", "method": {"name": "r²SCAN+rVV10 without spin–orbit coupling or phonons, as the bare bands' conductivity masses, averaged over each edge's carriers at 300 K", "program": "Our DFT code and BoltzTraP2 26.3.1", "known_error": "We have no test with 4f electrons in the core, and in our tests against HSE06 with spin–orbit coupling, r²SCAN's mean masses were 8% off for the electrons of 12 semiconductors and 13% off for the holes of nine, which were mostly too light."}, "notes": ["The distance to the next band is the least at one k-point, among the states within 0.1 eV of the edge.", "Real 4f levels, which are left out, can lie within the gap, and then take the place of a band edge.", "Spin–orbit coupling splits a degenerate valence top, and in our tests on nine cubic crystals made the holes' density-of-states mass 1.8 times lighter.", "The remaining notes are on the crystal's structure and ground state.", "Dy is calculated as trivalent, with its 4f electrons held in the core, so their moment and levels are left out. Its PAW file is pslibrary's, regenerated with an added f projector that was set by agreement with VASP.", "The gap in r²SCAN+rVV10 is usually too narrow, but the 4f levels that are left out, above all Pr's and Tb's, can really lie inside a wide gap, and make the real one narrower still."], "structure": {"cell": {"a": 10.633}, "sites": [["Cs", "8c", 0.25, 0.25, 0.25], ["Na", "4a", 0, 0, 0], ["Dy", "4b", 0.5, 0.5, 0.5], ["Cl", "24e", 0.2541, 0, 0]], "relaxed_in": "r²SCAN+rVV10", "starting_structure": "a calculated one from the Alexandria database"}, "values": {"electron_mass_mₑ": 1.5, "electron_density_of_states_mass_mₑ": 3.5, "effective_density_of_conduction_states_at_300_K_per_cm3": 1.6e+20, "conduction_bottom_at": "Γ", "distance_to_the_next_conduction_band_eV": 0.0, "hole_mass_mₑ": 2.4, "hole_density_of_states_mass_mₑ": 8.9, "effective_density_of_valence_states_at_300_K_per_cm3": 6.6e+20, "valence_top_at": "Γ", "distance_to_the_next_valence_band_eV": 0.0}, "ground_state": {"method": "r²SCAN+rVV10", "program": "our DFT code", "energy_above_hull_meV_per_atom": 0, "magnetic_order_without_4f_moments": "none"}, "notes_on_the_results": {"notes": ["Three bands meet at the conduction bottom, to within 5 meV.", "Three bands meet at the valence top, to within 5 meV."]}, "run_times": {"this_property": ["Our DFT code, r²SCAN+rVV10 single point with band energies, 3 runs (10 atoms, 3×3×3 k-mesh): from 7 s (bands at 1 k-point) to 9 s (bands at 12 k-points) on 4 vCPUs (Intel Xeon), summing to 25 s.", "Our DFT code, r²SCAN+rVV10 single point with band energies, 4 runs (10 atoms, 3×3×3 k-mesh): from 7 s (bands at 121 k-points) to 19 s (bands at 320 k-points) on 16 vCPUs (Intel Xeon), summing to 53 s.", "BoltzTraP2, band interpolation and Boltzmann transport (10 atoms, 9 bands, 205 irreducible k-points): 13 s on 4 vCPUs (AMD EPYC).", "Together these used 17 vCPU-minutes."]}}